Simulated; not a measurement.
{"formula": "MgMn(SeO4)2", "space_group": "I-4m2", "property": "refractive index and optical absorption", "method": {"name": "r²SCAN+U by independent particles, moved to HSE06's gap, without excitons, local fields, phonons or spin–orbit coupling", "program": "dft", "known_error": "We have no test on magnets, and in our tests on 54 other crystals with direct gaps over 1.2 eV, it missed the refractive index measured below the gap by 3% on average."}, "notes": ["In a magnet one shift for all transitions is crude, and those within an ion's own shell, which colour many such crystals, are missing.", "The onsets share the error of HSE06's gap. We have no test on such salts of divalent manganese, and in our tests on ten ionic halides without moments, to which it gave 4 to 6 eV, HSE06 was 1.1 to 2.6 eV narrower than the measured band gap.", "The remaining notes are on the crystal's structure and ground state.", "In our tests on oxides of divalent Mn or Ni, the gap in r²SCAN with a U was mostly too narrow, by up to 1.8 eV.", "r²SCAN+U can choose the wrong magnetic order, or give one to a crystal that really has none."], "caution": "Some of these results are doubtful; see the notes after them.", "structure": {"cell": {"a": 6.832, "c": 6.079}, "sites": [["Mg", "2a", 0, 0, 0], ["Mn", "2c", 0, 0.5, 0.25], ["Se", "2b", 0, 0, 0.5], ["Se", "2d", 0, 0.5, 0.75], ["O", "8i", 0.1836, 0, 0.6754], ["O", "8i", 0.3134, 0, 0.079]], "relaxed_in": "r²SCAN+U (U = 1.7 eV on Mn)", "starting_structure": "a calculated one from the Alexandria database"}, "values": {"refractive_index_at_long_wavelengths": 1.81, "electronic_permittivity": 3.29, "refractive_index_at_589_nm": 1.84, "refractive_index_at_589_nm_by_polarisation": {"across c": 1.8, "along c": 1.92}, "birefringence_at_long_wavelengths": 0.109, "birefringence_at_589_nm": 0.113, "abbe_number": 43, "onset_of_direct_absorption_at_1_per_μm_eV": 4.9, "onset_above_band_gap_eV": 0.74, "onset_of_direct_absorption_at_10_per_μm_eV": 5.56, "direct_absorption_at_589_nm_per_μm": 0, "efficiency_of_an_ideal_solar_cell_0.5_μm_thick_by_direct_absorption_percent": 0.0}, "ground_state": {"method": "r²SCAN+U", "program": "dft", "energy_above_hull_meV_per_atom": 98, "magnetic_order": "antiferromagnetic"}, "notes_on_the_results": {"notes": ["Every transition is moved up by 1.09 eV, which makes the least direct gap 4.17 eV, as in HSE06. That is also its band gap, to within 0.02 eV.", "The transition across r²SCAN+U's least direct gap is forbidden or nearly so: its Kane energy 2|p|²/m is under 0.01 eV. The first transition at that point whose mean Kane energy is 1 eV or more lies 1.55 eV higher.", "Direct absorption that is under 1 per μm, but can still matter in a thick piece, begins at the least direct gap of 4.17 eV.", "Some polarisation reaches 1 per μm at 4.79 eV, and at 5.29 eV all of them do, a spread of 0.50 eV. By axis, it is first reached at 4.81 eV across c and 5.29 eV along c.", "Up to 11 eV, the mean ε₂, smoothed, has a peak of 3.5 at 9.2 eV.", "The order of its spins splits polarisations that the given structure makes alike, so the spread of the onsets is unsure, and the birefringence may owe something to that order."]}, "run_times": {"this_property": ["HSE06 single point with band energies (24 atoms, 18 k-points, bands at 4 k-points, spin-polarised): 55 s on 16 vCPUs (AMD EPYC).", "r²SCAN+U single point with independent-particle optics, 2 runs (24 atoms, 128 k-points, spin-polarised): 73 s (1 k-point for the optics, 46 empty bands) and 42 min (75 empty bands) on 16 vCPUs (AMD EPYC).", "Together these used 12 vCPU-hours."]}}